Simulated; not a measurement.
{"series": "Loss of an alkene from X in SnCl3X, in the gas", "what_changes": "the ligand X", "about": "These values are gathered from the members' own records, and the series may have further members that aren't given here. A pair of members is compared in the methods that have both. The methods disagree on it if two put it in opposite orders, each by more than any stated margin, and it's otherwise too close to tell if one is within that margin. Signs are counted likewise. A percentage is null where the mean size is within the margin. Agreement between methods doesn't show that they're right.", "quantities": [{"quantity": "the reaction's enthalpy at 298 K, in kJ/mol", "methods_and_checks": ["Single points, in Gaussian bases, on PBE0-D3(BJ) structures, with shared vibrational and spin–orbit terms. CCSD(T) is in a triple-zeta basis, with MP2's correction to quadruple zeta. A member may never have been made. The check that follows covers only the members that are marked as within it. On 16 measured enthalpies of reductive elimination (of H2, CH4, SiH4 or a halogen, mostly from groups 13 and 14), ωB97M-V is off by a mean of 11 kJ/mol (3.7%), and passes the marks that were set beforehand."], "members": [{"member": "SnCl3(NHEt) (X = NHEt, ethylamido)", "ωB97M-V": 69.3, "PBE0-D3(BJ)": 83.3, "r²SCAN-D4": 73.9, "ωB97M(2)": 71.3, "CCSD(T)": 66.4}, {"member": "SnCl3(NHiPr) (X = NHiPr, isopropylamido)", "ωB97M-V": 72.4, "PBE0-D3(BJ)": 82.4, "r²SCAN-D4": 73.8, "ωB97M(2)": 75.0, "CCSD(T)": 71.4}, {"member": "SnCl3(NHtBu) (X = NHtBu, tert-butylamido)", "ωB97M-V": 72.2, "PBE0-D3(BJ)": 77.8, "r²SCAN-D4": 70.5, "ωB97M(2)": 75.8, "CCSD(T)": 73.3}, {"member": "SnCl3(NEtMe) (X = NEtMe, ethylmethylamido)", "ωB97M-V": 82.8, "PBE0-D3(BJ)": 95.9, "r²SCAN-D4": 87.5, "ωB97M(2)": 85.2, "CCSD(T)": 80.1}, {"member": "SnCl3(NEt2) (X = NEt2, diethylamido)", "ωB97M-V": 79.2, "PBE0-D3(BJ)": 92.4, "r²SCAN-D4": 83.3, "ωB97M(2)": 81.9, "CCSD(T)": 77.1}, {"member": "SnCl3(NiPr2) (X = NiPr2, diisopropylamido)", "ωB97M-V": 66.9, "PBE0-D3(BJ)": 74.9, "r²SCAN-D4": 65.1, "ωB97M(2)": 70.0, "CCSD(T)": 66.6}, {"member": "SnCl3(OEt) (X = OEt, ethoxo)", "ωB97M-V": 59.2, "PBE0-D3(BJ)": 71.6, "r²SCAN-D4": 65.7, "ωB97M(2)": 61.0, "CCSD(T)": 55.8}, {"member": "SnCl3(OiPr) (X = OiPr, isopropoxo)", "ωB97M-V": 65.7, "PBE0-D3(BJ)": 73.8, "r²SCAN-D4": 69.8, "ωB97M(2)": 68.8, "CCSD(T)": 64.8}, {"member": "SnCl3(OtBu) (X = OtBu, tert-butoxo)", "ωB97M-V": 68.2, "PBE0-D3(BJ)": 71.8, "r²SCAN-D4": 69.1, "ωB97M(2)": 71.3, "CCSD(T)": 68.3}, {"member": "SnCl3(StBu) (X = StBu, tert-butanethiolato)", "ωB97M-V": 83.2, "PBE0-D3(BJ)": 91.9, "r²SCAN-D4": 83.7, "ωB97M(2)": 87.1, "CCSD(T)": 85.1}], "agreement": {"margin": 4.0, "all methods": {"on_each_member's_sign": {"agree": 10, "disagree": 0}, "on_each_pair's_order": {"agree": 24, "disagree": 1, "too_close_to_tell": 20}}, "PBE0-D3(BJ) against ωB97M-V": {"on_each_member's_sign": {"agree": 10, "disagree": 0}, "on_each_pair's_order": {"agree": 27, "disagree": 0, "too_close_to_tell": 18}, "mean_difference": 9.67, "mean_absolute_difference_as_percent_of_the_mean_size": 13.4, "mean_absolute_difference_in_changes_between_members_as_percent_of_their_mean_size": 45.2}, "r²SCAN-D4 against ωB97M-V": {"on_each_member's_sign": {"agree": 10, "disagree": 0}, "on_each_pair's_order": {"agree": 28, "disagree": 0, "too_close_to_tell": 17}, "mean_difference": 2.33, "mean_absolute_difference_as_percent_of_the_mean_size": 4.2, "mean_absolute_difference_in_changes_between_members_as_percent_of_their_mean_size": 36.9}, "ωB97M(2) against ωB97M-V": {"on_each_member's_sign": {"agree": 10, "disagree": 0}, "on_each_pair's_order": {"agree": 31, "disagree": 0, "too_close_to_tell": 14}, "mean_difference": 2.83, "mean_absolute_difference_as_percent_of_the_mean_size": 3.9, "mean_absolute_difference_in_changes_between_members_as_percent_of_their_mean_size": 8.6}, "CCSD(T) against ωB97M-V": {"on_each_member's_sign": {"agree": 10, "disagree": 0}, "on_each_pair's_order": {"agree": 30, "disagree": 0, "too_close_to_tell": 15}, "mean_difference": -1.02, "mean_absolute_difference_as_percent_of_the_mean_size": 2.3, "mean_absolute_difference_in_changes_between_members_as_percent_of_their_mean_size": 23.1}}}, {"quantity": "the saddle point's enthalpy over the separate reactants at 298 K, in kJ/mol", "methods_and_checks": ["Single points, in Gaussian bases, on PBE0-D3(BJ) structures, with shared vibrational and spin–orbit terms. CCSD(T) is in a triple-zeta basis, with MP2's correction to quadruple zeta. A member may never have been made. The check that follows covers only the members that are marked as within it. A check on 9 measured activation energies (of β-hydride elimination from alkyls of B, Al and Ga, and of the decay of SiH4, Si2H6 and GeH4) missed its marks, as only 5 gave a saddle in PBE0. With ωB97M-V added for such saddles, 9 of the same cases give one, and ωB97M-V is off by a mean of 10 kJ/mol (6.3%), and most on Si2H6, whose saddle lies under its products. Its changes between like molecules are 83% off, and too few are clear for a verdict."], "members": [{"member": "SnCl3(NHEt) (X = NHEt, ethylamido)", "ωB97M-V": 300.3, "PBE0-D3(BJ)": 260.6, "r²SCAN-D4": 240.3, "ωB97M(2)": 291.8, "CCSD(T)": 277.5}, {"member": "SnCl3(NHiPr) (X = NHiPr, isopropylamido)", "ωB97M-V": 302.6, "PBE0-D3(BJ)": 262.2, "r²SCAN-D4": 240.7, "ωB97M(2)": 293.9, "CCSD(T)": 279.3}, {"member": "SnCl3(NHtBu) (X = NHtBu, tert-butylamido)", "ωB97M-V": 271.0, "PBE0-D3(BJ)": 256.3, "r²SCAN-D4": 235.9, "ωB97M(2)": 272.6, "CCSD(T)": 273.5}, {"member": "SnCl3(NEtMe) (X = NEtMe, ethylmethylamido)", "ωB97M-V": 291.6, "PBE0-D3(BJ)": 258.1, "r²SCAN-D4": 237.8, "ωB97M(2)": 283.9, "CCSD(T)": 272.9}, {"member": "SnCl3(NEt2) (X = NEt2, diethylamido)", "ωB97M-V": 290.4, "PBE0-D3(BJ)": 256.9, "r²SCAN-D4": 236.4, "ωB97M(2)": 282.9, "CCSD(T)": 272.1}, {"member": "SnCl3(NiPr2) (X = NiPr2, diisopropylamido)", "ωB97M-V": 288.9, "PBE0-D3(BJ)": 254.2, "r²SCAN-D4": 231.7, "ωB97M(2)": 281.2, "CCSD(T)": 269.6}, {"member": "SnCl3(OEt) (X = OEt, ethoxo)", "ωB97M-V": 244.1, "PBE0-D3(BJ)": 237.7, "r²SCAN-D4": 221.5, "ωB97M(2)": 242.3, "CCSD(T)": 245.3}, {"member": "SnCl3(OiPr) (X = OiPr, isopropoxo)", "ωB97M-V": 228.9, "PBE0-D3(BJ)": 221.2, "r²SCAN-D4": 204.9, "ωB97M(2)": 227.8, "CCSD(T)": 233.1}, {"member": "SnCl3(OtBu) (X = OtBu, tert-butoxo)", "ωB97M-V": 212.0, "PBE0-D3(BJ)": 203.1, "r²SCAN-D4": 186.1, "ωB97M(2)": 211.5, "CCSD(T)": 218.8}, {"member": "SnCl3(StBu) (X = StBu, tert-butanethiolato)", "ωB97M-V": 175.0, "PBE0-D3(BJ)": 168.8, "r²SCAN-D4": 152.9, "ωB97M(2)": 185.0, "CCSD(T)": 191.1}], "agreement": {"margin": 4.0, "all methods": {"on_each_member's_sign": {"agree": 10, "disagree": 0}, "on_each_pair's_order": {"agree": 34, "disagree": 1, "too_close_to_tell": 10}}, "PBE0-D3(BJ) against ωB97M-V": {"on_each_member's_sign": {"agree": 10, "disagree": 0}, "on_each_pair's_order": {"agree": 36, "disagree": 0, "too_close_to_tell": 9}, "mean_difference": -22.6, "mean_absolute_difference_as_percent_of_the_mean_size": 8.7, "mean_absolute_difference_in_changes_between_members_as_percent_of_their_mean_size": 34.4}, "r²SCAN-D4 against ωB97M-V": {"on_each_member's_sign": {"agree": 10, "disagree": 0}, "on_each_pair's_order": {"agree": 35, "disagree": 1, "too_close_to_tell": 9}, "mean_difference": -41.7, "mean_absolute_difference_as_percent_of_the_mean_size": 16.0, "mean_absolute_difference_in_changes_between_members_as_percent_of_their_mean_size": 39.7}, "ωB97M(2) against ωB97M-V": {"on_each_member's_sign": {"agree": 10, "disagree": 0}, "on_each_pair's_order": {"agree": 41, "disagree": 0, "too_close_to_tell": 4}, "mean_difference": -3.19, "mean_absolute_difference_as_percent_of_the_mean_size": 2.1, "mean_absolute_difference_in_changes_between_members_as_percent_of_their_mean_size": 13.4}, "CCSD(T) against ωB97M-V": {"on_each_member's_sign": {"agree": 10, "disagree": 0}, "on_each_pair's_order": {"agree": 37, "disagree": 0, "too_close_to_tell": 8}, "mean_difference": -7.16, "mean_absolute_difference_as_percent_of_the_mean_size": 5.1, "mean_absolute_difference_in_changes_between_members_as_percent_of_their_mean_size": 34.1}}}]}